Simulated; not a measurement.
{"formula": "BaYAuSi3", "space_group": "Fmmm", "property": "optical response and colour of a metal", "method": {"name": "r²SCAN", "program": "dft", "known_error": "In our tests on 21 metals, its reflectance near 633 nm missed the measured one by 4 percentage points in the median, but by 19 to 28 in copper, TiN and AuAl₂, and in an earlier test by 38 in VN."}, "notes": ["The spectrum is that of independent particles, without local fields or spin–orbit coupling. The free electrons' damping isn't calculated, but taken as 0.1 eV. The transitions between bands are smeared by 0.1 eV, and their lifetimes, which would smooth peaks and dips, are left out.", "A reflectance is a flat surface's at normal incidence, and the colour is that of its mirror reflection in daylight. They and ε are means over polarisations. The film is free-standing and has that mean ε, and the sunlight is AM1.5G. The sphere is far smaller than the wavelength, and a value for a range is a mean over photon energy. The dip is the lowest clear local minimum from 390 to 750 nm, and its place is only rough.", "The lowest plasmon is taken as the first energy at which ε₁ rises through zero with an ε₂ under 2, or under 5 if that zero is sharp. The strongest peak of energy loss can lie far higher. Over 8 eV ε₁ often grazes zero, so the plasmon can be many eV wide, and another zero could have counted. Its energy hasn't been tested against measurement."], "values": {"unscreened_plasma_energy_of_free_electrons_eV": 2.73, "least_unscreened_plasma_energy_over_polarisations_eV": 2.17, "polarisation_of_plasmon_and_onset": "along a", "lowest_plasmon_eV": 12.56, "interband_onset_eV": null, "reflectance_percent": {"450 nm": 46, "550 nm": 48, "633 nm": 45, "650 nm": 45}, "permittivity_at_633_nm": {"ε1": 11, "ε2": 19}, "dip_in_reflectance": {"wavelength_nm": 420, "reflectance_percent": 42}, "interband_ε2": {"0.5 eV": 23, "0.75 eV": 16, "1 eV": 15, "1.25 eV": 16, "1.5 eV": 14, "2 eV": 19, "3 eV": 12, "5 eV": 8.2}, "colour_CIELAB": {"L*": 75, "a*": -4, "b*": 2, "C*": 4}, "sunlight_absorbed_by_an_opaque_piece_percent": 53, "daylight_through_a_10_nm_film_percent": 23, "width_of_hyperbolic_range_eV": 0.0, "absorption_of_a_small_sphere_in_water_um2_per_um3": {"400 to 700 nm": 13, "700 to 1350 nm": 5.6}, "mean_interband_ε2_from_800_to_2500_nm": 16}, "structure": {"cell": {"a": 8.334, "b": 9.003, "c": 14.664}, "sites": [["Ba", "8f", 0.25, 0.25, 0.25], ["Y", "8h", 0, 0.2363, 0], ["Au", "8i", 0, 0, 0.3413], ["Si", "8i", 0, 0, 0.1579], ["Si", "16n", 0.2456, 0, 0.0784]], "relaxed_in": "r²SCAN", "starting_structure": "a calculated one from the Open Quantum Materials Database"}, "ground_state": {"method": "r²SCAN", "program": "dft", "energy_above_hull_meV_per_atom": 91, "magnetic_order": "none"}, "notes_on_the_results": {"notes": ["The free electrons' plasma energy is 2.73 eV (3.4 along a, 2.2 along b and 2.5 along c). The plasmon is given for light polarised along a, where the crystal conducts best. That polarisation's ε₁ first rises through zero at 0.74 eV, but with an ε₂ of 18 that is too damped to count as a plasmon. The lowest zero that is sharp, or has little loss, is the plasmon at 12.56 eV.", "Up to 8 eV, the mean ε₂ of the transitions between bands has a local peak of 21 at 2.2 eV. For light polarised along a, the ε₂ of the transitions between bands is already over 1 at 0.3 eV, the lowest energy that is looked at, so no onset is given. A clear window, in which it stays under 1 just above the plasmon, is looked for only where the plasmon lies under 5 eV.", "At 633 nm, by axis, ε is 14 + 25i along a, 3.5 + 7.0i along b and 17 + 24i along c. Depending on the polarisation, it reflects 52% along a, 30% along b and 52% along c, a contrast of 22 points.", "The absorption of a small sphere of it in water has no strong, clear peak between 0.5 and 5 eV, but rises to 60 μm² per μm³ by 5 eV. The sphere's plasmon needs ε₁ near −3.5 and a small ε₂.", "From 2.39 eV to 5.79 eV, ε₁ is negative for one polarisation and positive for another, and that is the widest of several such stretches. But to count as hyperbolic it has to be larger in size than ε₂ in both, and no such range is 0.05 eV wide. Within that stretch it comes nearest at 3.81 eV, where ε is −3.6 + 11i along a, 3.2 + 9.7i along b and −3.9 + 12i along c."]}, "run_times": {"this_property": ["r²SCAN single point with independent-particle optics (12 atoms, 243 k-points, 151 bands, k·p interpolation between the k-points): 2.5 min on 4 vCPUs (Intel Xeon)."]}}